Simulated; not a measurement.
{"formula": "Y4CrGa12", "space_group": "Im-3m", "property": "orbital make-up of the electronic states", "method": {"name": "r²SCAN, with Löwdin's projections of the states", "program": "our DFT code", "known_error": "In our tests on 61 crystals, our DFT code and VASP agreed within 0.05 eV on a centre and 1 point on a share nine times in ten, but another choice of orbitals often changes a share by 10 to 60% of itself, and typically moves a centre by 0.1 eV, or by 0.3 for an early metal's d and 0.7 for a metal's p."}, "notes": ["Our DFT code projects the states on free atoms' orbitals, made orthogonal by Löwdin's method, and our own script averages over energy, so counts and shares are approximate.", "A shell's centre is the mean energy of the middle 80% of its filled states, over all its element's atoms, and its marks are the means around their 10% and 90% points. Its count includes its share of the bonds, so a formally empty shell has one too.", "Energies are from the Fermi level, and states are counted down to −17 eV. A shell may have gaps between its marks, so its centre is a mean and needn't be a level. Weight in a distant band can pull a mark far out, and the centre too.", "Densities of states are of both spins, and are converged to about 5%, except beside narrow peaks and in dips. Those at the Fermi level are averaged over about 0.1 eV, so beside a steep edge they take in its tail.", "The rest of the states lies in shells that aren't named, such as most elements' outer s, or in no orbital, as between the atoms. Most metals' empty p shells aren't projected on, so their neighbours' counts and shares take in part of that weight.", "The d shell of Y is wide enough to take in part of the neighbours' states, so its weight in the filled states and at the Fermi level can be too high.", "The remaining notes are on the crystal's structure and ground state.", "r²SCAN puts the magnetic metals Cr, Fe and Co too low in energy beside many of their compounds, so one that has been made can seem unstable, most of all where that element is among its competing phases.", "r²SCAN can give a metal moments that are too large, or that the real one lacks, and can choose the wrong order."], "structure": {"cell": {"a": 8.611}, "sites": [["Y", "8c", 0.25, 0.25, 0.25], ["Cr", "2a", 0, 0, 0], ["Ga", "12d", 0.25, 0, 0.5], ["Ga", "12e", 0.3003, 0, 0]], "relaxed_in": "r²SCAN", "starting_structure": "a calculated one from the Alexandria database"}, "values": {"filled_shells": {"Y 4d": {"electrons_per_atom": 2.3, "centre_eV": -2.61, "lower_mark_eV": -6.8, "upper_mark_eV": -0.6}, "Cr 3d": {"electrons_per_atom": 5.0, "centre_eV": -1.99, "lower_mark_eV": -3.7, "upper_mark_eV": -0.8}, "Ga 4s": {"electrons_per_atom": 1.1, "centre_eV": -6.28, "lower_mark_eV": -9.8, "upper_mark_eV": -2.3}, "Ga 4p": {"electrons_per_atom": 2.0, "centre_eV": -3.26, "lower_mark_eV": -8.1, "upper_mark_eV": -0.8}}, "states_at_the_fermi_level_per_eV_per_atom": 0.33, "mean_states_per_eV_per_atom_in_ranges_from_the_fermi_level": {"−1.5 to 0 eV": 0.48, "−0.3 to 0 eV": 0.28, "0 to 0.3 eV": 0.36, "0 to 1.5 eV": 0.36}, "shares_at_the_fermi_level_percent": {"Ga 4p": 46, "Y 4d": 31, "Cr 3d": 11, "Ga 4s": 9, "the rest": 3}, "states_at_the_fermi_level_per_eV_per_atom_of_its_element": {"Y 4d": 0.43, "Cr 3d": 0.63, "Ga 4s": 0.042, "Ga 4p": 0.22}}, "ground_state": {"method": "r²SCAN", "program": "our DFT code", "energy_above_hull_meV_per_atom": 34, "magnetic_order": "antiferromagnetic"}, "notes_on_the_results": {"notes": ["Within 1.5 eV of the Fermi level the density of states, per eV and atom and averaged over about 0.1 eV, is highest (0.75) at −1.15 eV. It stays above half of that from −2.98 to −0.33 eV, which reaches beyond those 1.5 eV. Within 1.5 eV of the Fermi level it is lowest (0.27) at −0.20 eV."]}, "run_times": {"this_property": ["Our DFT code, r²SCAN single point with density of states (34 atoms, 4×4×4 k-mesh, 8×8×8 k-mesh for the density of states, spin-polarised): 77 s on 16 vCPUs (AMD EPYC)."]}}